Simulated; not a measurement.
{"formula": "Rb3NaOs2O8", "space_group": "P-3m1", "property": "refractive index and optical absorption", "method": {"name": "r²SCAN by independent particles, moved to HSE06's gap, without excitons, local fields, phonons or spin–orbit coupling", "program": "dft", "known_error": "We have no test on magnets, and in our tests on 54 other crystals with direct gaps over 1.2 eV, it missed the refractive index measured below the gap by 3% on average."}, "notes": ["In a magnet one shift for all transitions is crude, and those within an ion's own shell, which colour many such crystals, are missing. If p, d or f levels of Os form a band edge, spin–orbit coupling mixes them, which can brighten a weak or forbidden transition, though not one that parity forbids.", "Spin–orbit coupling, which is left out, may change the gap and this spectrum.", "The onsets share the error of HSE06's gap. In our one test on a magnet of a 4d or 5d metal HSE06's gap was about 2 eV wider than the measured one, and in 44 magnetic insulators of 3d metals it missed by 0.7 eV on average.", "The remaining notes are on the crystal's structure and ground state.", "With spin–orbit coupling a gap in r²SCAN is usually too narrow, so it needn't be nearer the real one than the gap without.", "The magnetic orders were compared without spin–orbit coupling, which is strong on Os, and can change which is lowest.", "r²SCAN can choose the wrong magnetic order, or give one to a crystal that really has none."], "caution": "Some of these results are doubtful; see the notes after them.", "values": {"refractive_index_at_long_wavelengths": 1.85, "electronic_permittivity": 3.42, "refractive_index_at_589_nm": 1.94, "refractive_index_at_589_nm_by_polarisation": {"across c": 1.92, "along c": 1.97}, "birefringence_at_long_wavelengths": 0.068, "birefringence_at_589_nm": 0.067, "abbe_number": null, "onset_of_direct_absorption_at_1_per_μm_eV": 2.53, "onset_above_band_gap_eV": 0.08, "onset_of_direct_absorption_at_10_per_μm_eV": 2.7, "direct_absorption_at_589_nm_per_μm": 0, "efficiency_of_an_ideal_solar_cell_0.5_μm_thick_by_direct_absorption_percent": 10.0}, "structure": {"cell": {"a": 6.072, "c": 7.948}, "sites": [["Rb", "1a", 0, 0, 0], ["Rb", "2d", "1/3", "2/3", 0.3501], ["Na", "1b", 0, 0, 0.5], ["Os", "2d", "1/3", "2/3", 0.7863], ["O", "2d", "1/3", "2/3", 0.0085], ["O", "6i", 0.1768, 0.8232, 0.6938]], "relaxed_in": "r²SCAN", "starting_structure": "a calculated one, made by putting other elements into a structure from the Materials Project or the Crystallography Open Database and relaxing it with the learned potential PET-OMat"}, "ground_state": {"method": "r²SCAN", "program": "dft", "energy_above_hull_meV_per_atom": 53, "magnetic_order": "antiferromagnetic"}, "notes_on_the_results": {"notes": ["Every transition is moved up by 1.21 eV, which makes the least direct gap 2.53 eV, as in HSE06. The band gap in HSE06 is 2.45 eV, and without phonons nothing is absorbed between the two.", "The transition across r²SCAN's least direct gap is weak: its Kane energy 2|p|²/m is 0.04 eV, as a mean over polarisations (0.06 across c and 0.00 along c). No transition at that point up to 3.0 eV higher has a mean Kane energy of 1 eV.", "The polarisations' onsets lie close together: their spread, from where one reaches 1 per μm to where all do, is 0.02 eV.", "Up to 10 eV, the mean ε₂, smoothed by 0.1 eV, has 6 peaks, of which the lowest in energy and the most prominent are 1.0 at 2.7 eV, 3.8 at 5.6 eV, 4.8 at 7.1 eV and 4.9 at 9.4 eV.", "The mean index rises by 0.2422 from 656 to 486 nm, for an Abbe number of 3.9, which doesn't count, since the crystal absorbs at or near those wavelengths.", "Sunlight (AM1.5G) offers 6.8 mA/cm² above the band gap of 2.45 eV, of which a film 500 nm thick on a mirror, with no reflection at its front, absorbs 5.1 by direct transitions. With only the radiative loss of a perfect absorber with that gap, a film's efficiency would be 10.0%.", "The order of its spins splits polarisations that the given structure makes alike, so the spread of the onsets is unsure, and the birefringence may owe something to that order.", "The remaining notes are on the crystal's structure and ground state.", "Without a U, the gap in r²SCAN of a compound with moments on an open d shell can be several times too narrow."]}, "run_times": {"this_property": ["HSE06 single point with band energies (28 atoms, 18 k-points, bands at 8 k-points, spin-polarised): 2.7 min on 16 vCPUs (Intel Xeon).", "r²SCAN single point with independent-particle optics (28 atoms, 72 k-points, 236 bands, k·p interpolation between the k-points, spin-polarised): 2.6 min on 16 vCPUs (Intel Xeon).", "r²SCAN single point with independent-particle optics (28 atoms, 72 k-points, 1 k-point for the optics, 58 empty bands, spin-polarised): 28 s on 16 vCPUs (AMD EPYC).", "Together these used 93 vCPU-minutes."]}}